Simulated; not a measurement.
{"formula": "Ba3Al2Ge4", "space_group": "C2/m", "property": "barrier to an atom's migration", "of": {"atom": "Ge", "mechanism": "vacancy", "path": "the easiest"}, "method": {"name": "r²SCAN in a supercell, on paths from nudged elastic bands in the learned potential PET-MAD", "program": "The DFT code, with UPET 0.3.1 and ASE 3.30 for the paths", "known_error": "For vacancies in eight pure metals in our tests, plain r²SCAN missed measured barriers by 0.12 eV on average."}, "notes": ["The barrier is the least energy, above the lowest form of one isolated vacancy, at which the hops that were found join into an endless path. The energy to make the vacancy, its binding to other defects, and zero-point motion are left out.", "The supercell has 45 atoms and repeats every 9.1 Å, with the crystal's lattice held. The vacancy is neutral, since the crystal comes out as a metal. If the real one has a gap, its vacancy may be charged, and have another barrier.", "The potential's own figures come from structures that the learned potential PET-MAD relaxed and DFT didn't. The potential was trained on r²SCAN.", "Only hops between Ge's own sites were tried, though in an alloy a path through another element's may be lower.", "An element's sites are numbered in the order in which the structure lists them.", "The search follows a limited number of forms and hops, and can miss a lower path.", "Fixed settings of the search for hops, unless a run says otherwise: BFGS relaxes the defect's forms to 0.015 eV/Å or for 150 steps, whichever comes first. Each hop is first relaxed halfway along, in up to 5 of the roomiest ways past the atoms in between. Only hops that may bear on a barrier, and a few more, get a band, by one of those ways. Another way gets one only if its middle lies below that band's top, so a lower way can be missed. A band starts with 5 to 9 images between its ends, and has springs of 1 eV/Å² and the improved tangent. FIRE moves it to 0.3 eV/Å or for 25 steps, and then, with its top image climbing and looser limits for the others, to 0.04 eV/Å or for 80 steps. A band that passes a resting place is split there. A top image that hasn't settled is then moved on its own, by BFGS. A hop is given up if its ends relax to other places, if over 0.12 eV/Å is left on its top image, or if an atom jumps over 2.2 Å between images. In a larger cell BFGS relaxes each form and saddle to 0.01 eV/Å or for 110 steps, with a saddle kept from moving along its unstable mode, or along its band if none is found. It counts as lost there if its fastest atom's distance to one of its 4 nearest neighbours changes by over 0.3 Å. Any band still running 120 minutes into the search is stopped, and so is any relaxation at 180 minutes.", "Fixed settings of the denser bands in PET-MAD: up to 12 hops that still have no saddle, and may decide the easiest path or the barrier that was asked for, get such bands from two starts, and keep the lower. Those have 7 to 35 images between their ends, whatever number the run has set, and springs of 5 eV/Å². FIRE moves them whole for up to 250 steps, and only then do their top images climb, by BFGS. They are given up 220 minutes into the search, and in this potential the search's other two limits on time are 180 minutes longer than usual.", "Fixed settings of DFT's correction of a hop: it takes up to 10 quasi-Newton steps, which start from the potential's force constants and move no atom over 0.2 Å. They end once the next is predicted to change the energy by under 0.02 eV, or 0.06 after the last that is allowed, and that change is added. A saddle whose first forces reach 0.15 eV/Å (rms) is also tested by a step off it, if any step is left."], "caution": "Some of these results are doubtful; see the notes after them.", "values": {"barrier_eV": 1.24, "path_crosses_the_crystal": "along b", "hops_calculated_in_DFT": [{"between": "Ge2 and Ge2", "length_Å": 2.67, "saddle_above_the_lowest_form_eV": 1.24}], "neighbours_of_the_moving_atom": {"at_the_limiting_saddle": "4 Ba at 3.19 to 3.51 Å and 2 Ge at 3.30 Å", "nearest_other_atom_there": "Al at 3.63 Å", "nearest_Ba_there_had_they_not_moved": "3.10 to 3.48 Å", "nearest_Ba_when_it_is_on_its_lattice_site": "5 at 3.23 to 3.52 Å"}, "by_the_learned_potential_alone": {"barrier_without_size_correction_eV": 1.14, "energies_along_the_limiting_hop_without_size_correction_eV": [0.0, 0.21, 0.76, 1.14, 0.73, 0.2, 0.0], "limiting_hop_bows_by_Å": 0.0}}, "structure": {"cell": {"a": 13.232, "b": 4.319, "c": 9.067, "beta": 109.56}, "sites": [["Ba", "2a", 0, 0, 0], ["Ba", "4i", 0.3984, 0, 0.3198], ["Al", "4i", 0.2932, 0, 0.6532], ["Ge", "4i", 0.12, 0, 0.3953], ["Ge", "4i", 0.2849, 0, 0.9447]], "relaxed_in": "r²SCAN", "starting_structure": "a calculated one from the Alexandria database"}, "ground_state": {"method": "r²SCAN", "program": "dft", "energy_above_hull_meV_per_atom": 0, "magnetic_order": "none"}, "notes_on_the_results": {"notes": ["As the potential relaxes it in this supercell, without DFT, the vacancy is lowest at Ge2. It is 0.76 eV higher at Ge1.", "The barrier isn't corrected for the strain between the defect and its periodic copies, which is often worth 0.1 eV. The potential's correction, from a cell of 315 atoms (21.6 Å), wasn't applied, since not every form and saddle could be followed into that cell.", "On the potential's vacancy and saddle, r²SCAN found forces of 0.09 eV/Å (rms). Relaxing them in r²SCAN moved atoms by up to 0.11 Å. That took 2 steps for the vacancy and 1 step for the saddle.", "Of 13 candidate hops, the potential has a finished band for 9. With no correction for the cell's size, it has the limiting hop's top at 1.14 eV. The lowest hops that this calculation left to the potential are one from Ge2 to Ge1, of 4.28 Å, with its top at 1.88 eV; one from Ge2 to Ge2, of 4.32 Å along b, at 2.00 eV; one from Ge1 to Ge1, of 3.97 Å, at 2.93 eV. Those with no finished band include one from Ge2 to Ge1, of 5.37 Å, whose roughly relaxed middle lies at 3.55 eV.", "No barrier is given for all three directions, since the lowest path that was found between Ge's own sites needs a hop of 5.44 Å, while Al's lie 2.55 Å from them, so that a cycle of jumps through those, which isn't tried, may be lower.", "In the supercell the potential has 1.14 eV for the saddle that limits its own easiest path, and on the same structures, with no atom moved, a second potential, PET-OMat, has 0.88 eV.", "The remaining notes are on the crystal's structure and ground state.", "The ground state's bands, in r²SCAN, touch or overlap only slightly, and that functional can close a real gap."]}, "run_times": {"this_property": ["The learned potential PET-MAD, relaxations and nudged elastic bands for a vacancy's hops, then single points of the smaller cell in PET-OMat (44 atoms, at least 9 paths, minima and saddles relaxed again with 314 atoms): 15 min on 16 vCPUs (AMD EPYC).", "The learned potential PET-MAD, finite-difference Hessian to precondition DFT's steps, 2 runs (44 atoms): 24 s each on 4 vCPUs (Intel Xeon).", "r²SCAN single point, 5 runs (44 atoms, 48 k-points): 41 to 65 s each on 16 vCPUs, summing to 4.0 min.", "Together these used 5.0 vCPU-hours."]}}